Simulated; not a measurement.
{"reaction": "Zn(OEt)2 + HF → ZnF(OEt) + EtOH", "what": "Exchange of OEt in diethoxozinc with HF, in the gas", "ligands": {"OEt": "ethoxo"}, "about": "Each species is calculated as one uncharged molecule in vacuum, in its lowest form found, whatever its form in a real solid, liquid or vapour. Molecules are chosen to fill series, and some have never been made.", "series": ["Exchange of X in ZnX2 with HF, in the gas", "Exchange of OEt in Zn(OEt)2 with a co-reactant, in the gas"], "method": {"program": "The DFT code, in Gaussian basis sets, with all electrons and scalar relativity (X2C).", "structures": "Shapes, conformers and spins were searched with the learned potential OrbMol-v2. The lowest few of each spin were then relaxed in PBE0-D3(BJ), which also gave the harmonic vibrations. That used x2c-TZVPPall on C and H, and the energies' basis on other atoms.", "energies": "Single points on those structures, each with a search for lower electronic states, in x2c-TZVPPall (quadruple zeta from K on) with added diffuse functions, and with no counterpoise correction. Open shells are unrestricted, and so is a singlet where that lowers it. Each species has the spin that is lowest in ωB97M-V, which is the main method. ωB97M(2) is a double hybrid.", "CCSD(T)": "On restricted Hartree–Fock orbitals, in x2c-TZVPPall, plus MP2's change on going to x2c-QZVPPall with added diffuse functions. Hf to Hg instead have cc-pwCVTZ-PP and cc-pwCVQZ-PP, with core potentials. The valence is correlated, with any shells just under it, and the rest is frozen. It isn't extrapolated to a complete basis.", "thermal_terms": "An ideal gas at 1 bar, of rigid rotors with PBE0-D3(BJ)'s unscaled harmonic vibrations. The entropy of modes under about 100 cm⁻¹ is damped by Grimme's formula. Only one conformer counts, so entropies and free energies of floppy molecules are rough. All the methods share these terms, and the spin–orbit shift.", "charges_and_bond_orders": "Intrinsic charges and spin populations come from the DFT code's own form of intrinsic atomic orbitals, and bond orders are Wiberg–Mayer indices in similar orbitals.", "spin_orbit_coupling": "Only degenerate radicals' first-order lowering is counted, from their PBE0 orbitals, or for a free atom from the DFT code's built-in PBE atom."}, "check_against_measurements": "This reaction counts as unchecked, as the check had too few cases like it. On 30 measured exchange enthalpies (nearly all the mean, per ligand, of replacing all of a centre's halides, methyls or hydrides with HF or water), ωB97M-V is off by a mean of 5 kJ/mol (11%), and passes the marks that were set beforehand.", "check_of_the_search": "Of 139 random reactions that were searched again, with 2.5 times the effort and other random starts, 0 of 263 species and 2 of 32 saddles came out over 4 kJ/mol lower. The largest fall in a barrier was 41 kJ/mol (13%). The reaction enthalpies moved by a mean of 0.1 kJ/mol (0.04%). That leaves out 1 whose repeat hadn't ended.", "products_less_reactants": {"enthalpy_at_298_K_kJ_per_mol": {"ωB97M-V": -34.0, "PBE0-D3(BJ)": -31.2, "r²SCAN-D4": -31.7, "ωB97M(2)": -30.1, "CCSD(T)": -23.0}, "agreement": "The 5 values agree on its sign. They span 11 kJ/mol, or 32% of ωB97M-V's.", "its_parts_kJ_per_mol": {"ωB97M-V electronic energy": -37.6, "spin–orbit shift": 0.0, "PBE0-D3(BJ) zero-point energy": 7.6, "heating to 298 K": -3.9}, "PBE0-D3(BJ)_entropy_at_298_K_J_per_mol_K": 31, "ωB97M-V_Gibbs_energy_at_1_bar_kJ_per_mol": {"298 K": -43, "500 K": -51, "700 K": -59}, "D3(BJ)_dispersion's_part_of_PBE0's_value_kJ_per_mol": 5.6}, "barrier": {"path": "One step, in the reactant's spin, in which one molecule of the co-reactant binds to the centre, and passes a hydrogen to the leaving ligand's donor atom. No other mechanism was searched, and one may be faster. Any complex of the two reactants isn't calculated here. Where a Lewis acid meets a base such as NH3 or H2O, the barrier from their complex can be higher by 100 kJ/mol or more.", "search": "It's the lowest found in 40 tries with the learned potential OrbMol-v2, refined in PBE0-D3(BJ). Only the potential's own saddle, which lies close by, was followed downhill to both sides.", "check_against_measurements": "This kind of step is unchecked, as the check had no such case. A check on 9 measured activation energies (of β-hydride elimination from alkyls of B, Al and Ga, and of the decay of SiH4, Si2H6 and GeH4) missed its marks, as only 5 gave a saddle in PBE0. With ωB97M-V added for such saddles, 9 of the same cases give one, and ωB97M-V is off by a mean of 10 kJ/mol (6.3%), and most on Si2H6, whose saddle lies under its products. Its changes between like molecules are 83% off, and too few are clear for a verdict.", "notes": ["The saddle lies below the separate reactants, which first bind to each other.", "In enthalpy the saddle lies below the separate products, so parting those takes more than this barrier."], "from_the_separate_reactants_to_the_saddle_without_tunnelling": {"enthalpy_at_298_K_kJ_per_mol": {"ωB97M-V": -50.0, "PBE0-D3(BJ)": -52.2, "r²SCAN-D4": -58.3, "ωB97M(2)": -46.0, "CCSD(T)": -49.8}, "agreement": "The 5 values agree on its sign. They span 12 kJ/mol, or 25% of ωB97M-V's.", "its_parts_kJ_per_mol": {"ωB97M-V electronic energy": -47.0, "spin–orbit shift": 0.0, "PBE0-D3(BJ) zero-point energy": 2.6, "heating to 298 K": -5.6}, "PBE0-D3(BJ)_entropy_at_298_K_J_per_mol_K": -147, "ωB97M-V_Gibbs_energy_at_1_bar_kJ_per_mol": {"298 K": -6, "500 K": 25, "700 K": 56}, "D3(BJ)_dispersion's_part_of_PBE0's_value_kJ_per_mol": -3.9}, "saddle_in_PBE0-D3(BJ)": {"imaginary_wavenumber_cm⁻¹": 327, "breaking": [{"bond": "F–H", "length_Å": 1.105, "order": 0.42}, {"bond": "Zn–O", "length_Å": 1.869, "order": 0.31}], "forming": [{"bond": "O–H", "length_Å": 1.256, "order": 0.4}, {"bond": "Zn–F", "length_Å": 2.149, "order": 0.1}], "moving_hydrogen's_intrinsic_charge_e": 0.41, "centre's_intrinsic_charge_e": 1.46, "atoms_Å": "Zn 0.000 0.000 0.000; C 0.728 -1.821 2.487; C 1.425 -2.075 1.168; O 1.453 -0.949 0.326; H 1.201 -0.992 3.018; H -0.328 -1.576 2.329; H 0.766 -2.705 3.129; H 0.953 -2.928 0.662; H 2.469 -2.356 1.354; C -1.195 0.633 -2.927; C -1.228 1.790 -1.955; O -1.105 1.380 -0.605; H -2.000 -0.075 -2.722; H -1.307 0.987 -3.954; H -0.241 0.099 -2.868; H -2.170 2.338 -2.047; H -0.420 2.495 -2.174; F -2.065 -0.359 0.476; H -1.924 0.573 -0.102"}}, "rates": {"method": "Transition-state theory for this one path, with no tunnelling or recrossing, for a free precursor molecule in 100 Pa of the co-reactant. It's capped where the step or its reverse would outrun the collisions of hard spheres 5 Å across. Where the two bind by over about 90 kJ/mol, most of the precursor can be held as their complex, and reacts more slowly than this. It's the forward rate alone, in the high-pressure limit, so a small molecule at a reactor's pressure can be far slower, and a surface far faster. The rates aren't checked against measurements, and an error of 10 kJ/mol changes one 8-fold at 300 °C. The methods share their entropies, whose error can be tenfold too, and isn't in the spread.", "200 °C": "In every method it's at the cap that the reactants' meeting sets, 10^7.0 per s, so the energies don't limit it.", "300 °C": {"log10_of_the_rate_per_s": {"ωB97M-V": 6.8, "PBE0-D3(BJ)": 6.9, "r²SCAN-D4": 6.9, "ωB97M(2)": 6.4, "CCSD(T)": 6.8}, "spread_across_methods_in_powers_of_ten": 0.5, "at the cap that the reactants' meeting sets": ["PBE0-D3(BJ)", "r²SCAN-D4"], "in_ωB97M-V": {"set_by": "the saddle", "ΔH_kJ_per_mol": -52, "log10_of_the_prefactor_of_exp(−ΔH/RT)_per_s": 2.1}}, "400 °C": {"log10_of_the_rate_per_s": {"ωB97M-V": 6.1, "PBE0-D3(BJ)": 6.3, "r²SCAN-D4": 6.8, "ωB97M(2)": 5.8, "CCSD(T)": 6.1}, "spread_across_methods_in_powers_of_ten": 1.0, "in_ωB97M-V": {"set_by": "the saddle", "ΔH_kJ_per_mol": -52, "log10_of_the_prefactor_of_exp(−ΔH/RT)_per_s": 2.1}}}, "species": [{"species": "Zn(OEt)2", "name": "diethoxozinc", "formula": "C4H10O2Zn", "spin": "singlet", "starts_relaxed": {"by the learned potential": 36, "by DFT, until clearly higher": 3}, "in_PBE0-D3(BJ)": {"bonds_to_the_centre": [{"ligand": "OEt", "count": 2, "distances_Å": {"Zn–O": 1.757}, "bond_order": 0.48, "relaxed_force_constant_N_per_m": 357, "ligand's_intrinsic_charge_e": -0.71}], "angles_degrees": {"O–Zn–O": [174]}, "centre's_charge_e": {"intrinsic": 1.42, "Bader": 1.22}, "dipole_moment_D": 1.78, "highest_filled_level_eV": -7.35, "orbital_gap_eV": 6.69, "zero_point_energy_kJ_per_mol": 366.5, "entropy_at_298_K_J_per_mol_K": 418, "strongest_harmonic_infrared_bands_[cm⁻¹,km/mol]": [[1161, 296], [1173, 72], [2989, 187], [3031, 80], [3093, 90]], "atoms_Å": "Zn 0.000 0.000 0.000; C 2.891 -0.683 -0.838; C 2.321 -1.507 0.297; O 0.924 -1.439 0.401; H 2.454 -0.987 -1.793; H 2.685 0.383 -0.688; H 3.975 -0.797 -0.907; H 2.787 -1.196 1.243; H 2.586 -2.561 0.147; C -0.637 1.438 -2.656; C -1.550 1.766 -1.493; O -1.026 1.405 -0.243; H -0.476 0.356 -2.733; H -1.066 1.770 -3.605; H 0.335 1.923 -2.533; H -2.524 1.283 -1.649; H -1.734 2.847 -1.471"}}, {"species": "HF", "name": "hydrogen fluoride", "formula": "HF", "smiles": "F", "spin": "singlet"}, {"species": "ZnF(OEt)", "name": "ethoxofluorozinc", "formula": "C2H5FOZn", "spin": "singlet", "starts_relaxed": {"by the learned potential": 32, "by DFT, until clearly higher": 2}, "in_PBE0-D3(BJ)": {"bonds_to_the_centre": [{"ligand": "F", "count": 1, "distances_Å": {"Zn–F": 1.727}, "bond_order": 0.38, "relaxed_force_constant_N_per_m": 413, "ligand's_intrinsic_charge_e": -0.78}, {"ligand": "OEt", "count": 1, "distances_Å": {"Zn–O": 1.75}, "bond_order": 0.51, "relaxed_force_constant_N_per_m": 367, "ligand's_intrinsic_charge_e": -0.69}], "angles_degrees": {"F–Zn–O": [175]}, "centre's_charge_e": {"intrinsic": 1.47, "Bader": 1.29}, "dipole_moment_D": 2.3, "highest_filled_level_eV": -7.76, "orbital_gap_eV": 6.54, "zero_point_energy_kJ_per_mol": 188.5, "entropy_at_298_K_J_per_mol_K": 352, "strongest_harmonic_infrared_bands_[cm⁻¹,km/mol]": [[160, 29], [739, 90], [1159, 160], [3000, 74], [3092, 41]], "atoms_Å": "Zn 0.000 0.000 0.000; F 0.287 1.498 0.809; C 1.915 -2.128 -1.076; C 0.477 -2.268 -1.525; O -0.432 -1.516 -0.760; H 2.583 -2.753 -1.673; H 2.023 -2.419 -0.028; H 2.259 -1.092 -1.188; H 0.171 -3.317 -1.447; H 0.394 -1.989 -2.584"}}, {"species": "EtOH", "name": "ethanol", "formula": "C2H6O", "smiles": "CCO", "spin": "singlet"}], "run_times": ["search over shapes, conformers and spins, with the learned potential OrbMol-v2, 4 runs (2 to 17 atoms): 10 to 85 s each on 4 vCPUs (AMD EPYC).", "PBE0-D3(BJ) relaxations and vibrations, in the DFT code (17 atoms): 247 s on 8 vCPUs (AMD EPYC).", "single points in four functionals, with PBE0's charges and bond orders, in the DFT code, 2 runs (17 to 19 atoms): 104 to 105 s each on 8 vCPUs (AMD EPYC).", "PBE0-D3(BJ) relaxations and vibrations, in the DFT code, 3 runs (2 to 10 atoms): 4 to 134 s each on 4 vCPUs (AMD EPYC).", "single points in four functionals, with PBE0's charges and bond orders, in the DFT code, 3 runs (2 to 10 atoms): 9 to 72 s each on 4 vCPUs (AMD EPYC).", "CCSD(T) in a triple-zeta basis, and MP2 in a quadruple-zeta one, in the DFT code, 3 runs (10 to 19 atoms): 64 to 542 s each on 16 vCPUs (AMD EPYC, Intel Xeon).", "CCSD(T) in a triple-zeta basis, and MP2 in a quadruple-zeta one, in the DFT code (2 atoms): 3 s on 4 vCPUs (AMD EPYC).", "CCSD(T) in a triple-zeta basis, and MP2 in a quadruple-zeta one, in the DFT code (9 atoms): 7 s on 8 vCPUs (AMD EPYC).", "search for the saddle point, with the learned potential OrbMol-v2 (19 atoms): 518 s on 4 vCPUs (AMD EPYC).", "PBE0-D3(BJ) saddle search and vibrations, in the DFT code (19 atoms): 108 s on 8 vCPUs (AMD EPYC)."]}